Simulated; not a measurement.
{"formula": "Y2Ti2O7", "space_group": "Fd-3m", "property": "each d shell's own U and V, and the gap and moments with them", "method": {"name": "linear response for U and V in r²SCAN, starting from the crystal as relaxed in r²SCAN", "program": "dft", "settings": {"element": "Ti"}, "run_in": "r²SCAN+U+V", "as_run": ["The DFT code calculated U and V by linear response in r²SCAN, without spin and with no atom moved, and repeated that until they were self-consistent."], "by_quantity": ["band gap: r²SCAN with its own U and V"], "in_general": "U, the repulsion within a d shell, and V, that with the ligands' p shells, come from their occupations' response to shifted levels, self-consistently in r²SCAN, on the ground state's structure and magnetic order. A U belongs to its functional and orbitals, here the 2+ ions'. Gaps missed measured ones by 0.4 eV on average in chlorides, bromides and chalcogenides, and 1 in oxides. MnF₂'s is over 3 eV too narrow. The DFT code calculates the states, their responses and each U and V. Our own scripts take means, gaps and orbitals' shares from its outputs, and the middle of any V that it gives only as a range.", "caveats": ["U and V are calculated, but the orbitals on which they act were chosen here partly for giving gaps nearer to some measured ones, perhaps including this crystal's."]}, "notes": ["The DFT code calculated U and V by linear response in r²SCAN, without spin and with no atom moved, and repeated that until they were self-consistent."], "values": {"mean_U_by_linear_response_in_r²SCAN_in_eV": 6.14, "mean_V_to_the_ligands_by_linear_response_in_r²SCAN_in_eV": 1.32, "band_gap_by_r²SCAN+U+V_in_eV": 4.68, "band_gap_by_r²SCAN+U_with_its_own_U_and_no_V_in_eV": 4.28, "largest_moment_of_an_atom_by_r²SCAN+U+V_in_μB": 0}, "structure": {"origin_choice": 2, "cell": {"a": 10.095}, "sites": [["Y", "16c", 0, 0, 0], ["Ti", "16d", 0.5, 0.5, 0.5], ["O", "8a", 0.125, 0.125, 0.125], ["O", "48f", 0.4204, 0.125, 0.125]], "relaxed_in": "r²SCAN", "starting_structure": "a measured one from the Crystallography Open Database"}, "notes_on_the_results": {"notes": ["U: Ti 6.14 and Y 2.93 eV. V: Ti–O 1.32 eV at 1.96 Å; Y–O 0.97 eV at 2.19 Å and 0.78 eV at 2.48 Å.", "Raising the d levels of one Ti atom drives electrons out of its shell at 0.278 per eV with the potential held, and at 0.113 once the other electrons have responded. U is roughly the difference of those two rates' reciprocals.", "Occupations of the natural d orbitals, out of 1: Ti, 1.82 electrons, 0.29 × 2, 0.12 × 2, 0.10 of each spin; Y, 1.17 electrons, 0.18, 0.13 × 2, 0.07 × 2 of each spin.", "Band gap: U and V give 4.68 eV, the same U alone gives 4.28 eV, and plain r²SCAN gives 3.27 eV.", "Within 0.3 eV of the k-mesh's band edges, the valence band is 98% O p, and the conduction band 93% Ti d. Here d is counted on the 2+ ions' orbitals."]}, "run_times": {"this_calculation": ["r²SCAN+U+V self-consistent Hubbard parameters by DFPT with ground states and bands (22 atoms, 2×2×2 k-mesh, 4-point q-mesh): 1.9 min on 16 vCPUs (AMD EPYC)."]}}